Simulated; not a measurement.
{"material": "amorphous Y₄₀Sc₂₉La₁₇Zr₁₄ oxide", "family": "amorphous high-κ oxides", "design": {"base": "Y", "second": "Zr", "second_percent": 14, "third": "Sc", "third_percent": 29, "fourth": "La", "fourth_percent": 17, "nitrogen": 0}, "nominal_atomic_percent": {"La": 6.61, "O": 61.09, "Sc": 11.28, "Y": 15.56, "Zr": 5.45}, "method": "One cell of this glass, which learned potentials quenched from the melt and DFT then relaxed. One cell's values scatter about the glass's. Springs kept the hot anions from pairing. So fast a quench leaves more disorder than a real glass has, and the composition may really crystallise or unmix. VASP then calculated the cells in r²SCAN+rVV10 at one k-point, without spin. A cell counts as relaxed if no force is over 0.15 eV/Å. A learned potential proposes how the ions follow a strain or a field, and directions in which it slides are pinned. That can leave one cell's modulus a fifth too high. The moduli are Voigt's averages, an upper bound. Neighbours are counted within 1.32 times the cation's usual distance to its three nearest anions, and their means are over the cations. The mean bond length averages each kind of bond's median. The formation energy is from the elements' crystals and molecules, whose runs had their own cutoff and k-meshes, with no correction. The electrons' responses are plain r²SCAN's. The spectrum is of independent electrons on a finer mesh, with the empty bands raised by HSE06's shift. Tauc's line is fitted where α is 30,000 to 200,000 per cm, and no gap is given where it ends well below the cells' lowest transitions. The index is at 633 nm, from ε∞ in a finite field, with that spectrum's dispersion.", "check_against_measurements": {"summary": "Against measurements on dense films and bulk glasses of oxides and oxynitrides, this method's mean error, and its root-mean-square error in a change, were: density 1% low and 5% (45 cases); Young's modulus 18% low and 21% (29 cases); index 1% high and 3% (34 cases); dielectric constant κ 3% low and 37% (76 cases); Tauc gap 13% low and 23% (31 cases, and 1 with no value). Over amorphous materials of all sorts, they were 1% high and 2% for 50 bond lengths, and 1% high and 13% for 53 coordination numbers. No formation energy or thermal conductivity was compared.", "properties": {"density": {"bar": "met", "least_change_taken_as_resolved": "12%"}, "Young's modulus": {"bar": "missed, with an error in a change of 21% (23% among films), against a bar of 11% and 64% for predicting no change", "least_change_taken_as_resolved": "26%"}, "refractive index": {"bar": "missed, with an error in a change of 4.1% among films, against a bar of 3.5% and 19% for predicting no change", "least_change_taken_as_resolved": "7%"}, "dielectric constant κ": {"bar": "missed, with an error in a change of 37% (45% among films), against a bar of 15% and 90% for predicting no change", "least_change_taken_as_resolved": "57%"}, "Tauc gap": {"bar": "missed, with an error in a change of 23%, against a bar of 9% and 39% for predicting no change", "least_change_taken_as_resolved": "26%"}, "mean bond length": {"bar": "missed, with an error in a change of 2.7% among films, against a bar of 2% and 22% for predicting no change", "least_change_taken_as_resolved": "4%"}, "mean coordination number": {"bar": "missed, with an error in a change of 13% (15% among films), against a bar of 10% and 69% for predicting no change", "least_change_taken_as_resolved": "17%"}}}, "atoms_in_the_cell": {"La": 6, "O": 60, "Sc": 11, "Y": 15, "Zr": 6}, "density_g_per_cm3": 5.113, "youngs_modulus_gpa": 103.537, "mean_coordination": 6.237, "mean_bond_length_angstrom": 2.244, "formation_energy_ev_per_atom": -3.785, "static_dielectric_constant": 19.985, "refractive_index": 2.063, "tauc_gap_ev": 5.173, "bulk_modulus_gpa": 109.75, "shear_modulus_gpa": 38.554, "electronic_dielectric_constant": 4.124, "hse06_gap_between_levels_at_gamma_ev": 4.855, "failures": [], "structure_from_the_learned_potential": {"cubic_cell_side_angstrom": 11.067, "positions_angstrom": {"La": [[3.245, 7.83, 6.267], [2.211, 4.221, 7.671], [8.763, 4.259, 5.239], [3.551, 0.761, 2.025], [3.473, 10.329, 9.224], [4.317, 4.123, 4.413]], "O": [[5.816, 1.372, 10.976], [7.933, 8.449, 3.603], [10.966, 0.1, 8.416], [8.049, 0.181, 3.25], [8.677, 2.134, 0.99], [8.982, 3.742, 8.57], [5.525, 8.202, 5.641], [2.321, 0.006, 0.073], [10.602, 9.623, 2.188], [5.592, 10.888, 2.297], [5.962, 6.899, 0.042], [6.52, 4.877, 5.508], [8.322, 2.848, 3.463], [5.615, 10.798, 8.274], [8.154, 7.44, 0.957], [10.757, 0.211, 0.061], [2.775, 2.825, 0.543], [10.653, 4.203, 3.538], [2.102, 4.201, 3.261], [9.807, 8.786, 7.146], [2.175, 3.004, 5.703], [3.747, 5.596, 6.543], [2.2, 9.494, 2.382], [8.057, 10.452, 0.446], [2.406, 10.231, 6.841], [10.803, 7.608, 4.6], [4.822, 2.437, 2.975], [7.611, 10.132, 5.999], [0.586, 6.447, 2.074], [8.271, 0.934, 9.099], [4.12, 5.167, 9.379], [5.101, 8.355, 2.912], [10.573, 2.405, 5.592], [3.027, 1.844, 8.849], [7.857, 9.16, 9.267], [2.72, 6.878, 4.1], [0.415, 3.061, 8.776], [4.301, 8.146, 8.367], [1.124, 7.838, 7.547], [8.421, 5.491, 2.783], [3.386, 6.482, 0.931], [8.749, 4.856, 0.094], [8.151, 2.04, 6.151], [2.121, 0.871, 4.051], [6.745, 6.673, 8.352], [6.26, 3.837, 0.618], [10.093, 6.345, 8.74], [10.554, 10.52, 5.235], [1.255, 5.493, 9.96], [5.6, 5.65, 2.889], [8.586, 6.772, 5.809], [4.686, 2.848, 6.443], [0.469, 5.336, 6.048], [10.756, 1.202, 3.08], [10.609, 8.639, 10.417], [5.187, 9.49, 10.717], [6.114, 3.099, 8.68], [5.054, 0.324, 5.45], [0.014, 3.559, 0.542], [2.345, 8.378, 10.371]], "Sc": [[9.121, 1.156, 4.585], [0.899, 5.888, 4.017], [0.96, 9.647, 0.545], [0.416, 9.891, 7.041], [0.8, 7.379, 9.5], [9.065, 9.014, 5.262], [0.691, 10.499, 3.614], [9.523, 10.322, 9.725], [6.65, 10.887, 10.017], [9.437, 0.248, 1.621], [10.448, 4.527, 9.765]], "Y": [[6.538, 8.978, 1.271], [8.259, 7.095, 9.834], [6.465, 8.783, 7.566], [9.73, 7.539, 2.429], [1.841, 4.82, 1.048], [6.69, 1.764, 2.115], [6.286, 1.437, 7.014], [5.663, 4.941, 7.548], [6.185, 10.056, 4.281], [4.501, 2.993, 10.23], [6.673, 6.796, 4.433], [9.845, 1.945, 7.703], [7.714, 2.922, 10.142], [3.218, 1.116, 6.107], [1.203, 1.779, 10.396]], "Zr": [[6.837, 5.578, 1.352], [3.296, 7.765, 2.455], [4.238, 7.057, 10.117], [9.48, 3.803, 1.888], [10.4, 6.858, 6.735], [0.924, 2.683, 4.178]]}}, "structure_relaxed_by_dft": {"cubic_cell_side_angstrom": 11.063, "positions_angstrom": {"La": [[3.252, 7.834, 6.267], [2.218, 4.202, 7.674], [8.775, 4.263, 5.223], [3.555, 0.764, 2.018], [3.475, 10.311, 9.222], [4.306, 4.138, 4.41]], "O": [[5.813, 1.37, 10.982], [7.933, 8.464, 3.604], [10.969, 0.098, 8.417], [8.05, 0.179, 3.251], [8.677, 2.129, 0.982], [8.98, 3.738, 8.562], [5.522, 8.204, 5.634], [2.314, 11.06, 0.071], [10.596, 9.626, 2.185], [5.596, 10.882, 2.292], [5.978, 6.875, 0.01], [6.52, 4.879, 5.498], [8.335, 2.84, 3.451], [5.604, 10.792, 8.275], [8.148, 7.435, 0.968], [10.75, 0.208, 0.056], [2.768, 2.819, 0.531], [10.649, 4.218, 3.536], [2.097, 4.204, 3.254], [9.799, 8.796, 7.168], [2.18, 3.002, 5.693], [3.74, 5.602, 6.547], [2.198, 9.497, 2.39], [8.051, 10.45, 0.445], [2.415, 10.217, 6.836], [10.807, 7.623, 4.61], [4.823, 2.443, 2.98], [7.61, 10.132, 6.01], [0.59, 6.459, 2.078], [8.264, 0.931, 9.085], [4.116, 5.149, 9.37], [5.093, 8.357, 2.91], [10.572, 2.404, 5.589], [3.024, 1.836, 8.83], [7.848, 9.158, 9.272], [2.732, 6.868, 4.1], [0.408, 3.057, 8.769], [4.298, 8.124, 8.364], [1.118, 7.83, 7.54], [8.413, 5.495, 2.799], [3.387, 6.471, 0.926], [8.744, 4.857, 0.095], [8.149, 2.04, 6.14], [2.124, 0.87, 4.047], [6.762, 6.664, 8.331], [6.252, 3.836, 0.607], [10.088, 6.341, 8.746], [10.552, 10.52, 5.234], [1.253, 5.488, 9.961], [5.591, 5.66, 2.877], [8.577, 6.8, 5.806], [4.682, 2.869, 6.461], [0.42, 5.319, 6.037], [10.752, 1.209, 3.071], [10.592, 8.628, 10.423], [5.189, 9.477, 10.711], [6.117, 3.093, 8.68], [5.067, 0.345, 5.455], [0.015, 3.556, 0.545], [2.333, 8.365, 10.376]], "Sc": [[9.119, 1.159, 4.581], [0.897, 5.903, 4.025], [0.957, 9.633, 0.549], [0.42, 9.883, 7.032], [0.79, 7.373, 9.498], [9.061, 9.013, 5.274], [0.691, 10.506, 3.61], [9.521, 10.311, 9.714], [6.648, 10.881, 10.014], [9.432, 0.251, 1.615], [10.441, 4.524, 9.767]], "Y": [[6.539, 8.972, 1.273], [8.251, 7.091, 9.84], [6.469, 8.773, 7.565], [9.723, 7.548, 2.435], [1.846, 4.811, 1.044], [6.687, 1.764, 2.119], [6.292, 1.441, 7.023], [5.664, 4.929, 7.536], [6.179, 10.056, 4.285], [4.501, 2.984, 10.227], [6.68, 6.797, 4.424], [9.842, 1.94, 7.692], [7.714, 2.917, 10.141], [3.225, 1.12, 6.116], [1.199, 1.768, 10.38]], "Zr": [[6.834, 5.573, 1.349], [3.289, 7.764, 2.449], [4.228, 7.038, 10.119], [9.476, 3.805, 1.886], [10.386, 6.856, 6.747], [0.923, 2.688, 4.168]]}}, "run_times": ["melt and quench on the learned potential PET-MAD-S 1.6 (with VASP's single points, to correct its pressure), 6 runs (98 to 103 atoms): 8,145 to 11,873 s each on 4 vCPUs (AMD EPYC).", "r²SCAN+rVV10 relaxation in VASP, 6 runs (98 to 103 atoms): 359 to 1,329 s each on 16 vCPUs (AMD EPYC, Intel Xeon).", "r²SCAN response to a field in VASP, 4 runs (98 to 103 atoms): 2,494 to 3,996 s each on 16 vCPUs (AMD EPYC, Intel Xeon).", "r²SCAN+rVV10 force constants in VASP, 4 runs (98 to 103 atoms): 681 to 1,129 s each on 16 vCPUs (AMD EPYC).", "r²SCAN+rVV10 elastic constants in VASP, 6 runs (98 to 103 atoms): 1,242 to 2,052 s each on 16 vCPUs (AMD EPYC).", "HSE06 levels in VASP, 4 runs (98 to 103 atoms): 487 to 690 s each on 16 vCPUs (AMD EPYC).", "r²SCAN optical spectrum in VASP, 4 runs (98 to 103 atoms): 943 to 1,563 s each on 16 vCPUs (AMD EPYC, Intel Xeon)."]}